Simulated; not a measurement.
{"formula": "ScFe4B4", "space_group": "P4_2/n", "property": "magnetic moments under pressure", "method": {"name": "r²SCAN, from cells of slightly less and more volume with the shape and atoms relaxed, at 0 K", "program": "dft", "known_error": "In our tests of r²SCAN on three strongly magnetic metals, the net moment's fall with pressure was within 12% of the measured one in two of them, but three times too small in YFe₂, and in 29 crystals whose d ln m/d ln V was 1 or more, another meta-GGA found no magnetic order in half, and typically differed by a factor of two in the rest."}, "notes": ["The remaining notes are on the crystal's structure and ground state.", "r²SCAN puts the magnetic metals Cr, Fe and Co too low in energy beside many of their compounds, so one that has been made can seem unstable, most of all where that element is among its competing phases.", "r²SCAN can give a metal moments that are too large, or that the real one lacks, and can choose the wrong order."], "caution": "Some of these results are doubtful; see the notes after them.", "structure": {"origin_choice": 2, "cell": {"a": 6.82, "c": 3.89}, "sites": [["Sc", "2a", 0.25, 0.25, 0.25], ["Fe", "8g", 0.1174, 0.6262, 0.1309], ["B", "8g", 0.0603, 0.9226, 0.1367]], "relaxed_in": "r²SCAN", "starting_structure": "a calculated one from the Alexandria database"}, "values": {"log_moment_slope_with_log_volume": 2.65, "hydrostatic_bulk_modulus_GPa": 180}, "ground_state": {"method": "r²SCAN", "program": "dft", "energy_above_hull_meV_per_atom": 131, "magnetic_order": "antiferromagnetic"}, "notes_on_the_results": {"notes": ["With 2% less and more volume (steps of 0.02 in ln V), and the shape and atoms relaxed, in the same magnetic order, the pressure changes by +3.77 and −3.44 GPa, which is a bulk modulus of 180 GPa. Each 1% of volume changes a by 0.35% and c by 0.30%.", "The integral of the spin density's size, which is 0.85 μB per atom, changes by −5.35% when squeezed and by +5.24% when stretched, so d ln m/d ln V is 2.65.", "Its elastic constants didn't settle whether the structure is mechanically stable, and these results are for it with its symmetry kept."]}, "run_times": {"this_property": ["r²SCAN relaxation in a fixed cell, 5 runs (36 atoms, 256 k-points, spin-polarised): from 40 s (1 step) to 97 s (4 steps) on 16 vCPUs, summing to 5.8 min."]}}